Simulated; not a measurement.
{"material": "amorphous Hf₂Si₂O₅N₂", "defect": "La in place of Hf", "method": "These results are calculated by density functional theory, in the hybrid HSE06 unless a key names another functional. The film is modelled by 6 periodic cells, with no surface, which were chosen from 12 for a low energy, a wide gap and few dangling bonds. First the learned potential PET-MAD-S 1.6 quenched them from the melt at about 70 K/ps, with springs to keep hot anions from pairing. r²SCAN then aged each by keeping whichever of over 100 local disturbances lowered it, and r²SCAN+rVV10 relaxed it to zero stress. Plain r²SCAN then relaxed its atoms once more. Each site is a random Hf atom of a cell. The film only relaxes about the defect, and isn't melted or annealed with it, so an impurity that was there during growth may be bonded otherwise. Our plane-wave PAW DFT code relaxed each charge at fixed volume and spin, first in r²SCAN (500 eV) from distorted starts and from the neighbouring charges' structures, and then in HSE06 (450 eV) from the best of those, at Γ. Spin–orbit coupling and zero-point motion are left out. Charged cells have Kumagai and Oba's correction, and vertical levels that of Gake et al., both in our own code, with the film's dielectric constants from perturbation theory in r²SCAN, at Γ in one to three of its cells.", "known_error": "In our tests, mostly on vacancies, H and main-group guests in oxides and nitrides, a site's thermodynamic level in HSE06 moved by 0.05 eV in VASP at the same structures (root mean square), by 0.2 in a cell four times as large, and by 0.2 with 60% more starts, which moved a mean of six sites by 0.1. Most hardly moved, and a few by 1 eV or more. Those starts moved HSE06's vertical levels by 0.4 eV, and formation energies in both HSE06 and r²SCAN by 0.2, apart from two sites in Si₃N₄. Where we compared them, HSE06's gaps of such cells lay from about 1.5 eV under measured ones (SiO₂ and AlN) to about 1 over (Nb₂O₅), so whether a level near an edge is in a real film's gap isn't settled.", "check_against_measurements": "We found no measured level of an identified defect in an amorphous nitride. In HSE06, eleven vertical levels in amorphous oxides were 0.9 eV from measured absorption, photoemission and detrapping energies (root mean square), which misses our bar of 0.6, though an absorption also has the attraction that these leave out. The error in a change was 1.2 eV, against 2.1 for predicting none. HSE06's thermodynamic levels in two silicate glasses failed against redox potentials in melts: under 80% of pairs were in order, and changes were worse than predicting none. A melt compensates each charge and these cells don't, and the errors follow the defect's charge, by about 1 eV for each unit.", "definitions": "A level is the Fermi level at which two relaxed charges are equal in energy, whatever barrier lies between them. A vertical level keeps the atoms of its first charge, and has no attraction between electron and hole. Each method's edges are its own highest filled and lowest empty levels of the same cell with nothing added. They can be tail states, and they and the film's own traps can lie on the miscoordinated atoms that a fast quench leaves. U is the level at which a charge gains an electron less that at which it loses one. It is given only at sites where every carrier is on or beside the defect, and the spin on the La changes in both steps with no bond between anions made or broken, so its mean needn't be the difference of the mean levels. A carrier counts as spread if under about half of it lies in a sphere of 15 atoms' volume. So small a cell can't hold a shallow, hydrogen-like state. A state with no unpaired electron is spin-restricted. Each method has its own state of each charge, which is the lowest that it found, except that one with a spread carrier has to be 0.7 eV lower to count, and one with a carrier trapped elsewhere 0.5 eV. Charges that weren't tried can be lower, as the film itself can trap further carriers. A bond is any contact within 0.45 Å of the covalent radii's sum that no third atom bridges at over 80°. Formation energies have the Fermi level at the method's own valence edge, and exchange atoms with double hcp La and hcp Hf. They leave out what the glass itself gained, where undoing the defect shows a gain. If the La held all the change, its formal valence would be the charge plus 4. An atom's spin or share is that in its Voronoi cell.", "charges_tried": ["0", "−1"], "site": "4 of 6", "place_angstrom": [7.01, 2.77, 0.82], "bonds_of_the_Hf_that_was_there_in_r2scan": "O at 1.98, O at 2.04, O at 2.05, N at 2.11, O at 2.16, O at 2.33 Å", "the_host_cells_atoms_by_number_of_bonds_in_r2scan": {"Hf": {"5": 7, "6": 10, "7": 2, "9": 1}, "N": {"3": 12, "4": 8}, "O": {"2": 21, "3": 29}, "Si": {"4": 19, "5": 1}}, "structure_before_relaxing_made_from_the_r2scan_host": {"lattice_angstrom": [[10.876, -0.064, -0.208], [-0.064, 11.077, -0.252], [-0.207, -0.256, 11.695]], "positions_angstrom": {"Hf1": [4.78, 10.76, 4.33], "Hf2": [4.6, 4.97, 7.13], "Hf3": [8.33, 6.34, 6.22], "Hf4": [5.16, 3.08, 9.85], "Hf5": [0.09, 10.51, 6.63], "Hf6": [8.18, 7.62, 2.85], "Hf7": [7.34, 10.61, 2.22], "Hf8": [6.65, -0.38, 10.93], "Hf9": [1.3, 1.28, 0.93], "Hf10": [2.22, 3.99, 10.44], "Hf11": [4.92, 8.63, 1.07], "Hf12": [3.78, 6.69, 9.64], "Hf13": [10.32, 2.46, 8.62], "Hf14": [0.69, 7.73, 10.58], "Hf15": [10.52, 0.1, 3.29], "Hf16": [1.5, 6.82, 6.31], "Hf17": [8.03, 11.08, 7.68], "Hf18": [4.77, 5.28, 1.6], "Hf19": [4.99, 7.99, 6.64], "N20": [1.23, 8.74, 6.93], "N21": [5.94, 4.15, 11.49], "N22": [5.22, 6.91, -0.14], "N23": [10.38, 5.94, 6.03], "N24": [1.42, 2.44, 9.31], "N25": [2.34, 0.2, 10.92], "N26": [2.92, 3.88, 3.04], "N27": [2.6, 6.42, 4.58], "N28": [2.5, 8.68, 9.62], "N29": [9.64, 3.83, 10.02], "N30": [3.97, 4.68, 9.17], "N31": [8.99, 10.16, 6.06], "N32": [3.35, 6.75, 7.4], "N33": [7.63, 6.15, 10.36], "N34": [4.21, 8.77, 4.86], "N35": [0.73, 7.76, 0.91], "N36": [2.93, 9.2, 0.6], "N37": [7.1, 5.98, 1.68], "N38": [9.95, 5.52, 0.33], "N39": [0.99, 3.45, 0.55], "O40": [4.41, 1.54, 3.95], "O41": [8.0, 5.79, 4.16], "O42": [3.06, 1.56, 1.74], "O43": [8.05, 7.36, 7.91], "O44": [10.43, 0.84, 11.08], "O45": [8.97, 2.98, 0.71], "O46": [1.92, 6.05, 10.22], "O47": [5.91, 6.26, 6.28], "O48": [10.16, 6.56, 9.58], "O49": [6.83, 10.48, 4.31], "O50": [2.95, 5.06, 0.72], "O51": [0.26, 1.72, 2.59], "O52": [1.83, -0.13, 8.32], "O53": [3.73, 4.13, 5.65], "O54": [3.91, 1.2, 8.81], "O55": [4.19, 7.27, 2.45], "O56": [6.6, 0.81, 1.16], "O57": [8.64, 1.17, 3.49], "O58": [5.48, 5.11, 3.51], "O59": [5.2, 10.19, 2.43], "O60": [0.64, 0.15, 5.17], "O61": [4.99, 0.52, 6.43], "O62": [2.11, 8.69, 3.16], "O63": [3.95, 9.69, 7.68], "O64": [9.67, 3.47, 4.57], "O65": [7.55, 3.47, 2.97], "O66": [4.72, 9.78, 11.01], "O67": [9.97, 7.06, 2.67], "O68": [0.77, 10.41, 1.72], "O69": [10.16, 0.51, 8.09], "O70": [6.14, -0.03, 8.81], "O71": [5.58, 7.3, 8.75], "O72": [7.81, 8.03, 4.84], "O73": [7.32, 2.53, 5.41], "O74": [7.0, 8.71, 1.55], "O75": [5.14, 3.16, 1.84], "O76": [10.6, 3.35, 6.96], "O77": [6.58, 9.43, 6.66], "O78": [10.43, 9.32, 10.37], "O79": [1.26, 4.31, 5.27], "O80": [3.6, 2.69, 10.92], "O81": [8.03, 4.54, 6.93], "O82": [9.02, 9.62, 2.91], "O83": [6.49, 1.7, 10.66], "O84": [7.12, 8.82, 10.09], "O85": [5.87, 3.34, 7.69], "O86": [8.47, -0.17, 9.84], "O87": [0.91, 5.44, 2.44], "O88": [8.6, 10.68, 0.28], "O89": [8.11, 2.01, 7.83], "Si90": [10.18, 3.81, 0.02], "Si91": [-0.07, 6.49, 1.67], "Si92": [9.51, 10.56, 10.77], "Si93": [2.67, 4.69, 4.55], "Si94": [1.86, 4.35, 1.74], "Si95": [8.36, 2.63, 4.15], "Si96": [4.78, 0.11, 7.95], "Si97": [7.03, 5.05, 3.13], "Si98": [7.62, 9.53, 5.4], "Si99": [3.04, 9.82, 10.88], "Si100": [2.33, 9.36, 8.07], "Si101": [9.25, 5.5, 10.38], "Si102": [1.62, 9.0, 1.64], "Si103": [3.32, 7.76, 3.81], "Si104": [7.16, 7.45, 9.27], "Si105": [10.62, 4.28, 5.64], "Si106": [7.31, 3.11, 6.94], "Si107": [6.72, 6.01, -0.08], "Si108": [2.34, 1.04, 9.47], "Si109": [3.94, 2.45, 2.72], "La110": [7.01, 2.77, 0.82]}}, "gap_in_hse06_ev": 4.31, "gap_in_r2scan_ev": 3.32, "levels": [{"charges": "0/−1", "above_valence_edge_in_hse06_ev": 1.01, "below_conduction_edge_in_hse06_ev": 3.3, "above_valence_edge_in_r2scan_ev": 0.46, "notes_on_hse06": ["Here the spin changes on the atoms beside the La, and hardly on the La itself."]}], "vertical_levels": [{"from_charge": "0", "to_charge": "−1", "above_valence_edge_in_hse06_ev": 2.18, "below_conduction_edge_in_hse06_ev": 2.13}, {"from_charge": "−1", "to_charge": "0", "above_valence_edge_in_hse06_ev": -0.06, "below_conduction_edge_in_hse06_ev": 4.37, "notes_on_hse06": ["Here it lies within the valence band."]}], "states_in_hse06": [{"charge": "0", "unpaired_electrons": 1, "carriers": "on or beside the defect", "lowest_of_the_charges_tried_at_fermi_levels": "below 1.01 eV", "formation_energy_in_r2scan_ev": 2.53, "bonds_of_the_added_La": "O at 2.16, O at 2.35, O at 2.39, O at 2.42, N at 2.51, O at 2.53, N at 3.15 Å", "atoms_with_most_spin": [{"atom": "N21", "spin": 0.78, "from_the_added_atom_angstrom": 2.5, "bonds": "Si at 1.72, Hf at 2.10, La at 2.51 Å"}], "other_minima": [{"uncorrected_energy_over_this_in_hse06_ev": 0.66, "unpaired_electrons": 1, "carriers": "some trapped elsewhere in the film"}], "unpaired_electrons_tried_in_either_method": [1], "starts": {"HSE06": 3, "r²SCAN": 12}, "largest_force_ev_per_angstrom": 0.033, "relaxed_positions_of_atoms_that_moved_over_0.15_angstrom": {"Hf3": [8.32, 6.17, 6.18], "Hf4": [5.1, 3.01, 9.68], "Hf7": [7.46, 10.48, 2.25], "Hf8": [6.37, -0.38, 10.71], "Hf9": [1.47, 1.39, 0.92], "Hf13": [10.28, 2.37, 8.75], "Hf15": [10.52, 0.14, 3.05], "Hf17": [8.1, 10.78, 8.0], "Hf18": [4.75, 5.47, 1.77], "N21": [6.34, 4.19, 10.9], "N31": [8.93, 10.03, 6.27], "N33": [7.69, 6.36, 10.42], "N37": [7.02, 5.71, 1.61], "N38": [10.05, 5.63, 0.29], "N39": [1.13, 3.55, 0.51], "O40": [4.62, 1.6, 3.81], "O42": [3.25, 1.67, 1.66], "O43": [8.07, 7.17, 7.83], "O44": [10.6, 0.91, 11.07], "O45": [9.38, 3.08, 0.98], "O51": [0.49, 1.78, 2.61], "O56": [6.8, 0.33, 0.9], "O58": [5.51, 5.25, 3.65], "O60": [0.39, 0.11, 5.1], "O61": [4.76, 0.53, 6.32], "O64": [9.67, 3.35, 4.65], "O65": [7.45, 3.4, 3.24], "O66": [4.69, 9.5, 10.84], "O68": [0.99, 10.51, 1.67], "O69": [10.13, 0.37, 8.26], "O70": [6.1, 0.05, 8.6], "O73": [7.42, 2.21, 5.56], "O74": [7.08, 8.58, 1.57], "O75": [5.17, 3.42, 1.8], "O76": [10.61, 3.2, 7.03], "O80": [3.66, 2.84, 10.94], "O81": [8.0, 4.36, 6.89], "O82": [9.01, 9.48, 3.11], "O83": [6.04, 1.53, 10.6], "O84": [7.37, 9.09, 9.44], "O86": [8.37, 0.11, 10.35], "O88": [9.25, 10.83, 0.89], "O89": [8.1, 1.86, 8.03], "Si90": [10.33, 3.93, 0.06], "Si92": [9.59, 10.7, 11.04], "Si95": [8.36, 2.51, 4.27], "Si105": [10.63, 4.15, 5.73], "Si106": [7.35, 2.9, 7.03], "Si109": [4.06, 2.58, 2.67], "La110": [7.26, 2.67, 0.83]}}, {"charge": "−1", "unpaired_electrons": 0, "lowest_of_the_charges_tried_at_fermi_levels": "above 1.01 eV", "formation_energy_in_r2scan_ev": 3.0, "correction_included_in_hse06_ev": 0.13, "bonds_of_the_added_La": "O at 2.18, O at 2.36, O at 2.38, N at 2.41, O at 2.42, O at 2.52 Å", "other_minima": [{"uncorrected_energy_over_this_in_hse06_ev": 0.16, "unpaired_electrons": 0}], "unpaired_electrons_tried_in_either_method": [0], "starts": {"HSE06": 2, "r²SCAN": 10}, "largest_force_ev_per_angstrom": 0.027, "relaxed_positions_of_atoms_that_moved_over_0.15_angstrom": {"Hf3": [8.32, 6.18, 6.2], "Hf8": [6.35, -0.35, 10.72], "Hf9": [1.44, 1.41, 0.92], "Hf13": [10.24, 2.35, 8.76], "Hf15": [10.5, 0.14, 3.06], "Hf17": [8.07, 10.77, 8.0], "N21": [6.02, 4.22, 11.28], "N31": [8.92, 10.03, 6.27], "N33": [7.69, 6.36, 10.39], "N38": [10.06, 5.66, 0.27], "N39": [1.12, 3.57, 0.51], "O42": [3.21, 1.61, 1.68], "O43": [8.06, 7.23, 7.83], "O44": [10.57, 0.94, 11.06], "O45": [9.37, 3.13, 1.0], "O51": [0.45, 1.79, 2.61], "O56": [6.78, 0.36, 0.91], "O60": [0.38, 0.12, 5.11], "O61": [4.76, 0.52, 6.34], "O65": [7.47, 3.45, 3.25], "O66": [4.66, 9.57, 10.83], "O68": [0.99, 10.52, 1.71], "O69": [10.11, 0.35, 8.27], "O70": [6.08, 0.04, 8.62], "O73": [7.38, 2.29, 5.57], "O75": [5.14, 3.31, 1.88], "O76": [10.58, 3.2, 7.06], "O78": [10.31, 9.4, 10.46], "O81": [8.02, 4.38, 6.95], "O82": [9.0, 9.52, 3.1], "O83": [6.09, 1.57, 10.57], "O84": [7.35, 9.1, 9.47], "O86": [8.36, 0.12, 10.34], "O88": [9.24, 10.86, 0.89], "O89": [8.09, 1.85, 8.02], "Si90": [10.32, 3.95, 0.06], "Si92": [9.57, 10.72, 11.03], "Si95": [8.35, 2.55, 4.29], "Si105": [10.63, 4.17, 5.76], "Si106": [7.33, 2.94, 7.08], "La110": [7.24, 2.7, 0.85]}}]}